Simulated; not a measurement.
{"formula": "SrNi2Sb2", "space_group": "P4/nmm", "property": "electric field gradients and quadrupole couplings", "method": {"name": "r²SCAN", "program": "our DFT code", "known_error": "In our tests on 74 crystals, 83 quadrupole couplings of various elements lay typically 10% from the measured ones, and within 25% four times in five, though small ones can be far off."}, "notes": ["The gradients are for atoms at rest. Vzz is the tensor's principal value of largest size. A coupling is the size of eQVzz/h, for the isotope's tabulated quadrupole moment Q (Stone, IAEA, INDC(NDS)-0833, 2021). A site's number counts its element's sites in the structure's order.", "Spin–orbit coupling is left out, which can move the gradients at and beside Sb. In our tests it moved some heavy elements' by next to nothing, and Bi's in Bi₂Se₃ by over half."], "caution": "Some of these results are doubtful; see the notes after them.", "values": {"sites": {"Sr": {"Vzz_1e21_V_per_m2": 1.19, "asymmetry": 0.0, "isotope": "87Sr", "quadrupole_coupling_size_MHz": 8.81, "highest_NQR_line_MHz": 1.47}, "Ni1": {"Vzz_1e21_V_per_m2": -0.51, "asymmetry": 0.0, "isotope": "61Ni", "quadrupole_coupling_size_MHz": 2.0, "highest_NQR_line_MHz": 1.0}, "Ni2": {"Vzz_1e21_V_per_m2": -2.02, "asymmetry": 0.0, "isotope": "61Ni", "quadrupole_coupling_size_MHz": 7.92, "highest_NQR_line_MHz": 3.96}, "Sb1": {"Vzz_1e21_V_per_m2": -21.7, "asymmetry": 0.0, "Vzz_axis": "along c", "isotope": "121Sb", "quadrupole_coupling_size_MHz": 284, "highest_NQR_line_MHz": 85.3}, "Sb2": {"Vzz_1e21_V_per_m2": 1.95, "asymmetry": 0.0, "Vzz_axis": "along c (towards a neighbouring Ni)", "isotope": "121Sb", "quadrupole_coupling_size_MHz": 25.6, "highest_NQR_line_MHz": 7.67}}}, "structure": {"origin_choice": 2, "cell": {"a": 4.498, "c": 10.205}, "sites": [["Sr", "2c", 0.25, 0.25, 0.2417], ["Ni", "2a", 0.75, 0.25, 0], ["Ni", "2c", 0.25, 0.25, 0.6227], ["Sb", "2b", 0.75, 0.25, 0.5], ["Sb", "2c", 0.25, 0.25, 0.8755]], "relaxed_in": "r²SCAN", "starting_structure": "a calculated one from the Open Quantum Materials Database"}, "ground_state": {"method": "r²SCAN", "program": "our DFT code", "energy_above_hull_meV_per_atom": 6, "magnetic_order": "none"}, "notes_on_the_results": {"notes": ["By Löwdin's projections, Sb1's p orbital along the axis of Vzz holds 1.33 electrons, and the two across it 1.08 each on average; Sb2's p orbital along the axis of Vzz holds 1.24 electrons, and the two across it 1.27 each on average. These counts move charge from anions to cations, so they compare only between sites with like neighbours, and to about 0.03 electron. In our tests such counts followed large changes of a gradient, but not always those of about 10%.", "The gradient at Ni1 and Ni2 is less sure than the known error says. In our repeats of gradients over 0.3 × 10²¹ V/m² that passed our other checks, our DFT code's and VASP's sizes differed by over a quarter at 17 of 48 sites of Ni and 12 of 44 of Ir, against 4% of all others.", "At Sr, Ni1 and Ni2, a coarser mesh of k-points may change the gradient by up to a quarter, or by 0.04 × 10²¹ V/m² where it is small.", "The remaining notes are on the crystal's structure and ground state.", "The crystal lies 6 meV per atom above another structure of this formula, one from our own calculations in space group C2/m."]}, "run_times": {"this_property": ["Our DFT code, r²SCAN single point with electric field gradients, 2 runs (10 atoms): 16 s (968 k-points) and 24 s (1,960 k-points) on 16 vCPUs (AMD EPYC).", "Our DFT code, r²SCAN single point (10 atoms, 432 k-points): 37 s on 4 vCPUs (AMD EPYC).", "Together these used 13 vCPU-minutes."]}}